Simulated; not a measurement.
{"series": "Ions by the loss of H from AlH₃₋ₙEtₙ, in the gas", "what_changes": "the number of H ligands that Et replaces, n", "about": "These values are gathered from the members' own records, and the series may have further members that aren't given here. A pair of members is compared in the methods that have both. The methods disagree on it if two put it in opposite orders, each by more than any stated margin, and it's otherwise too close to tell if one is within that margin. Signs are counted likewise. A percentage is null where the mean size is within the margin. Agreement between methods doesn't show that they're right.", "quantities": [{"quantity": "the threshold at 0 K of dissociative attachment, with the electron on what is lost, in eV", "methods_and_checks": ["A threshold is the least energy that an electron has to bring for the parts at rest, with no barrier or resonance calculated, and a negative one means that the step gives out energy. Single points in PySCF, in a triple-zeta basis with diffuse functions (quadruple zeta for CCSD(T)), on ωB97X-D3(BJ) structures, with a shared spin–orbit shift and, unless the value is vertical, zero-point energy. A member may never have been made. Each ion has the lowest form that any start reached. Other isomers weren't searched for, and may lie lower. Thresholds of attachment aren't checked against measurements."], "members": [{"member": "e⁻ + AlH3 → AlH2 + H⁻", "ωB97M-V": 2.88, "PBE0-D3(BJ)": 2.79, "r²SCAN-D4": 2.73, "B2GP-PLYP-D3(BJ)": 3.0, "CCSD(T)": 2.88}, {"member": "e⁻ + AlH2Et → AlHEt + H⁻", "ωB97M-V": 2.89, "PBE0-D3(BJ)": 2.79, "r²SCAN-D4": 2.74, "B2GP-PLYP-D3(BJ)": 3.0, "CCSD(T)": 2.88}, {"member": "e⁻ + AlHEt2 → AlEt2 + H⁻", "ωB97M-V": 2.91, "PBE0-D3(BJ)": 2.8, "r²SCAN-D4": 2.75, "B2GP-PLYP-D3(BJ)": 3.0, "CCSD(T)": 2.89}], "agreement": {"margin": 0.05, "all methods": {"on_each_member's_sign": {"agree": 3, "disagree": 0}, "on_each_pair's_order": {"agree": 0, "disagree": 0, "too_close_to_tell": 3}}, "PBE0-D3(BJ) against ωB97M-V": {"on_each_member's_sign": {"agree": 3, "disagree": 0}, "on_each_pair's_order": {"agree": 0, "disagree": 0, "too_close_to_tell": 3}, "mean_difference": -0.1, "mean_absolute_difference_as_percent_of_the_mean_size": 3.5, "mean_absolute_difference_in_changes_between_members_as_percent_of_their_mean_size": null}, "r²SCAN-D4 against ωB97M-V": {"on_each_member's_sign": {"agree": 3, "disagree": 0}, "on_each_pair's_order": {"agree": 0, "disagree": 0, "too_close_to_tell": 3}, "mean_difference": -0.153, "mean_absolute_difference_as_percent_of_the_mean_size": 5.3, "mean_absolute_difference_in_changes_between_members_as_percent_of_their_mean_size": null}, "B2GP-PLYP-D3(BJ) against ωB97M-V": {"on_each_member's_sign": {"agree": 3, "disagree": 0}, "on_each_pair's_order": {"agree": 0, "disagree": 0, "too_close_to_tell": 3}, "mean_difference": 0.107, "mean_absolute_difference_as_percent_of_the_mean_size": 3.7, "mean_absolute_difference_in_changes_between_members_as_percent_of_their_mean_size": null}, "CCSD(T) against ωB97M-V": {"on_each_member's_sign": {"agree": 3, "disagree": 0}, "on_each_pair's_order": {"agree": 0, "disagree": 0, "too_close_to_tell": 3}, "mean_difference": -0.01, "mean_absolute_difference_as_percent_of_the_mean_size": 0.3, "mean_absolute_difference_in_changes_between_members_as_percent_of_their_mean_size": null}}}, {"quantity": "the threshold at 0 K of dissociative ionisation, in eV", "methods_and_checks": ["A threshold is the least energy that an electron has to bring for the parts at rest, with no barrier or resonance calculated, and a negative one means that the step gives out energy. Single points in PySCF, in a triple-zeta basis with diffuse functions (quadruple zeta for CCSD(T)), on ωB97X-D3(BJ) structures, with a shared spin–orbit shift and, unless the value is vertical, zero-point energy. A member may never have been made. Each ion has the lowest form that any start reached. Other isomers weren't searched for, and may lie lower. The check that follows covers only the members that are marked as within it. On 16 measured thresholds of dissociative ionisation (of halomethanes, three hydrides and three carbonyls), ωB97M-V is off by a mean of 0.25 eV (2.1%), which passes the limit of 3% that was set beforehand, as do its trends."], "members": [{"member": "e⁻ + AlH3 → AlH2⁺ + H + 2 e⁻", "ωB97M-V": 10.61, "PBE0-D3(BJ)": 10.59, "r²SCAN-D4": 10.69, "B2GP-PLYP-D3(BJ)": 10.57, "CCSD(T)": 10.69}, {"member": "e⁻ + AlH2Et → AlHEt⁺ + H + 2 e⁻", "ωB97M-V": 10.03, "PBE0-D3(BJ)": 9.96, "r²SCAN-D4": 10.08, "B2GP-PLYP-D3(BJ)": 9.98, "CCSD(T)": 10.12}, {"member": "e⁻ + AlHEt2 → AlEt2⁺ + H + 2 e⁻", "ωB97M-V": 9.57, "PBE0-D3(BJ)": 9.46, "r²SCAN-D4": 9.58, "B2GP-PLYP-D3(BJ)": 9.5, "CCSD(T)": 9.68}], "agreement": {"margin": 0.05, "all methods": {"on_each_member's_sign": {"agree": 3, "disagree": 0}, "on_each_pair's_order": {"agree": 3, "disagree": 0}}, "PBE0-D3(BJ) against ωB97M-V": {"on_each_member's_sign": {"agree": 3, "disagree": 0}, "on_each_pair's_order": {"agree": 3, "disagree": 0}, "mean_difference": -0.0667, "mean_absolute_difference_as_percent_of_the_mean_size": 0.7, "mean_absolute_difference_in_changes_between_members_as_percent_of_their_mean_size": 8.7}, "r²SCAN-D4 against ωB97M-V": {"on_each_member's_sign": {"agree": 3, "disagree": 0}, "on_each_pair's_order": {"agree": 3, "disagree": 0}, "mean_difference": 0.0467, "mean_absolute_difference_as_percent_of_the_mean_size": 0.5, "mean_absolute_difference_in_changes_between_members_as_percent_of_their_mean_size": 6.7}, "B2GP-PLYP-D3(BJ) against ωB97M-V": {"on_each_member's_sign": {"agree": 3, "disagree": 0}, "on_each_pair's_order": {"agree": 3, "disagree": 0}, "mean_difference": -0.0533, "mean_absolute_difference_as_percent_of_the_mean_size": 0.5, "mean_absolute_difference_in_changes_between_members_as_percent_of_their_mean_size": 2.9}, "CCSD(T) against ωB97M-V": {"on_each_member's_sign": {"agree": 3, "disagree": 0}, "on_each_pair's_order": {"agree": 3, "disagree": 0}, "mean_difference": 0.0933, "mean_absolute_difference_as_percent_of_the_mean_size": 0.9, "mean_absolute_difference_in_changes_between_members_as_percent_of_their_mean_size": 2.9}}}, {"quantity": "the threshold at 0 K of dissociative attachment, with the electron on what remains, in eV", "methods_and_checks": ["A threshold is the least energy that an electron has to bring for the parts at rest, with no barrier or resonance calculated, and a negative one means that the step gives out energy. Single points in PySCF, in a triple-zeta basis with diffuse functions (quadruple zeta for CCSD(T)), on ωB97X-D3(BJ) structures, with a shared spin–orbit shift and, unless the value is vertical, zero-point energy. A member may never have been made. Each ion has the lowest form that any start reached. Other isomers weren't searched for, and may lie lower. Thresholds of attachment aren't checked against measurements."], "members": [{"member": "e⁻ + AlH3 → AlH2⁻ + H", "ωB97M-V": 2.53, "PBE0-D3(BJ)": 2.38, "r²SCAN-D4": 2.48, "B2GP-PLYP-D3(BJ)": 2.58, "CCSD(T)": 2.48}, {"member": "e⁻ + AlH2Et → AlHEt⁻ + H", "ωB97M-V": 2.62, "PBE0-D3(BJ)": 2.48, "r²SCAN-D4": 2.57, "B2GP-PLYP-D3(BJ)": 2.63, "CCSD(T)": 2.54}, {"member": "e⁻ + AlHEt2 → AlEt2⁻ + H", "ωB97M-V": 2.64, "PBE0-D3(BJ)": 2.51, "r²SCAN-D4": 2.59, "B2GP-PLYP-D3(BJ)": 2.61, "CCSD(T)": 2.53}], "agreement": {"margin": 0.05, "all methods": {"on_each_member's_sign": {"agree": 3, "disagree": 0}, "on_each_pair's_order": {"agree": 0, "disagree": 0, "too_close_to_tell": 3}}, "PBE0-D3(BJ) against ωB97M-V": {"on_each_member's_sign": {"agree": 3, "disagree": 0}, "on_each_pair's_order": {"agree": 2, "disagree": 0, "too_close_to_tell": 1}, "mean_difference": -0.14, "mean_absolute_difference_as_percent_of_the_mean_size": 5.4, "mean_absolute_difference_in_changes_between_members_as_percent_of_their_mean_size": 18.2}, "r²SCAN-D4 against ωB97M-V": {"on_each_member's_sign": {"agree": 3, "disagree": 0}, "on_each_pair's_order": {"agree": 2, "disagree": 0, "too_close_to_tell": 1}, "mean_difference": -0.05, "mean_absolute_difference_as_percent_of_the_mean_size": 1.9, "mean_absolute_difference_in_changes_between_members_as_percent_of_their_mean_size": 0.0}, "B2GP-PLYP-D3(BJ) against ωB97M-V": {"on_each_member's_sign": {"agree": 3, "disagree": 0}, "on_each_pair's_order": {"agree": 0, "disagree": 0, "too_close_to_tell": 3}, "mean_difference": 0.01, "mean_absolute_difference_as_percent_of_the_mean_size": 1.2, "mean_absolute_difference_in_changes_between_members_as_percent_of_their_mean_size": 72.7}, "CCSD(T) against ωB97M-V": {"on_each_member's_sign": {"agree": 3, "disagree": 0}, "on_each_pair's_order": {"agree": 1, "disagree": 0, "too_close_to_tell": 2}, "mean_difference": -0.08, "mean_absolute_difference_as_percent_of_the_mean_size": 3.1, "mean_absolute_difference_in_changes_between_members_as_percent_of_their_mean_size": 54.5}}}]}